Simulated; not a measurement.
{"material": "amorphous Zr₃₈Ta₃₆Si₂₆ oxide", "family": "amorphous high-κ oxides", "design": {"base": "Ta", "second": "Si", "second_percent": 26, "third": "Zr", "third_percent": 38, "fourth": null, "fourth_percent": 0, "nitrogen": 0}, "nominal_atomic_percent": {"O": 68.55, "Si": 8.18, "Ta": 11.32, "Zr": 11.95}, "method": "One cell of this glass, which learned potentials quenched from the melt and DFT then relaxed. One cell's values scatter about the glass's. Springs kept the hot anions from pairing. So fast a quench leaves more disorder than a real glass has, and the composition may really crystallise or unmix. VASP then calculated the cells in r²SCAN+rVV10 at one k-point, without spin. A cell counts as relaxed if no force is over 0.15 eV/Å. A learned potential proposes how the ions follow a strain or a field, and directions in which it slides are pinned. That can leave one cell's modulus a fifth too high. The moduli are Voigt's averages, an upper bound. Neighbours are counted within 1.32 times the cation's usual distance to its three nearest anions, and their means are over the cations. The mean bond length averages each kind of bond's median. The formation energy is from the elements' crystals and molecules, whose runs had their own cutoff and k-meshes, with no correction. The electrons' responses are plain r²SCAN's. The spectrum is of independent electrons on a finer mesh, with the empty bands raised by HSE06's shift. Tauc's line is fitted where α is 30,000 to 200,000 per cm, and no gap is given where it ends well below the cells' lowest transitions. The index is at 633 nm, from ε∞ in a finite field, with that spectrum's dispersion.", "check_against_measurements": {"summary": "Against measurements on dense films and bulk glasses of oxides and oxynitrides, this method's mean error, and its root-mean-square error in a change, were: density 1% low and 5% (45 cases); Young's modulus 18% low and 21% (29 cases); index 1% high and 3% (34 cases); dielectric constant κ 3% low and 37% (76 cases); Tauc gap 13% low and 23% (31 cases, and 1 with no value). Over amorphous materials of all sorts, they were 1% high and 2% for 50 bond lengths, and 1% high and 13% for 53 coordination numbers. No formation energy or thermal conductivity was compared.", "properties": {"density": {"bar": "met", "least_change_taken_as_resolved": "12%"}, "Young's modulus": {"bar": "missed, with an error in a change of 21% (23% among films), against a bar of 11% and 64% for predicting no change", "least_change_taken_as_resolved": "26%"}, "refractive index": {"bar": "missed, with an error in a change of 4.1% among films, against a bar of 3.5% and 19% for predicting no change", "least_change_taken_as_resolved": "7%"}, "dielectric constant κ": {"bar": "missed, with an error in a change of 37% (45% among films), against a bar of 15% and 90% for predicting no change", "least_change_taken_as_resolved": "57%"}, "Tauc gap": {"bar": "missed, with an error in a change of 23%, against a bar of 9% and 39% for predicting no change", "least_change_taken_as_resolved": "26%"}, "mean bond length": {"bar": "missed, with an error in a change of 2.7% among films, against a bar of 2% and 22% for predicting no change", "least_change_taken_as_resolved": "4%"}, "mean coordination number": {"bar": "missed, with an error in a change of 13% (15% among films), against a bar of 10% and 69% for predicting no change", "least_change_taken_as_resolved": "17%"}}}, "known_limit": "In the comparison with measurements, five of nine films with much La or Zr had a calculated κ of 1.6 to 1.8 times the measured one, though two of LaLuO₃ had a third too little. So a rise in κ that comes from adding either may not be real.", "atoms_in_the_cell": {"O": 70, "Si": 8, "Ta": 12, "Zr": 12}, "density_g_per_cm3": 5.394, "youngs_modulus_gpa": 82.761, "mean_coordination": 5.312, "mean_bond_length_angstrom": 1.958, "formation_energy_ev_per_atom": -3.207, "static_dielectric_constant": 13.663, "refractive_index": 1.938, "tauc_gap_ev": 5.099, "bulk_modulus_gpa": 69.523, "shear_modulus_gpa": 31.792, "electronic_dielectric_constant": 3.634, "hse06_gap_between_levels_at_gamma_ev": 5.119, "failures": [], "structure_from_the_learned_potential": {"cubic_cell_side_angstrom": 11.272, "positions_angstrom": {"O": [[6.992, 6.138, 6.745], [1.374, 3.746, 6.879], [8.518, 6.922, 9.324], [4.259, 7.542, 0.933], [7.049, 4.666, 8.996], [0.218, 5.697, 0.433], [0.717, 9.861, 4.979], [8.659, 1.33, 8.75], [10.075, 0.03, 3.613], [1.033, 8.036, 11.114], [3.179, 2.812, 9.027], [8.035, 5.533, 0.813], [3.092, 9.257, 6.402], [9.568, 3.975, 9.779], [3.575, 2.404, 5.71], [5.09, 8.111, 8.162], [3.186, 0.093, 8.438], [6.495, 2.294, 9.222], [1.388, 1.263, 2.537], [2.26, 5.843, 10.061], [4.139, 8.794, 3.69], [1.451, 1.216, 5.272], [5.551, 10.115, 5.851], [7.472, 1.131, 5.958], [0.919, 10.559, 10.242], [3.645, 2.98, 2.723], [3.907, 4.975, 5.31], [0.434, 8.659, 7.688], [9.635, 9.941, 9.181], [2.467, 1.124, 11.051], [7.707, 8.669, 7.518], [10.535, 3.283, 2.878], [10.95, 6.826, 9.24], [10.067, 4.485, 4.844], [9.611, 7.452, 0.764], [4.846, 3.999, 7.492], [8.705, 3.961, 6.937], [8.133, 2.741, 3.924], [6.61, 8.195, 10.704], [2.747, 8.843, 9.312], [6.087, 1.077, 3.729], [10.988, 9.652, 1.686], [3.612, 0.163, 3.728], [5.255, 5.006, 1.905], [1.388, 3.52, 11.029], [10.198, 1.917, 5.342], [1.332, 4.504, 4.027], [10.552, 0.942, 0.026], [8.03, 5.847, 4.019], [7.166, 0.103, 10.597], [2.701, 5.062, 1.335], [9.668, 6.895, 6.417], [6.416, 11.068, 8.099], [2.12, 6.716, 7.447], [9.46, 8.184, 3.258], [0.234, 0.464, 7.319], [5.31, 5.85, 10.068], [6.047, 3.301, 5.251], [10.644, 6.045, 2.734], [4.357, 3.423, 0.085], [5.31, 9.988, 1.753], [1.27, 7.022, 5.043], [0.876, 1.919, 9.095], [4.773, 10.287, 10.42], [6.959, 7.565, 2.105], [1.775, 7.806, 2.464], [2.61, 10.133, 0.964], [7.557, 10.013, 4.18], [9.587, 10.275, 6.233], [8.015, 10.147, 1.37]], "Si": [[6.905, 2.018, 4.73], [7.122, 0.775, 9.161], [9.681, 2.933, 4.238], [11.12, 4.713, 3.497], [2.051, 2.391, 10.119], [3.999, 4.054, 1.548], [1.671, 5.056, 0.099], [4.635, 3.669, 5.935]], "Ta": [[9.004, 9.954, 2.921], [3.38, 8.704, 2.026], [1.537, 7.35, 9.129], [8.521, 5.619, 5.856], [2.685, 1.698, 3.797], [1.44, 8.533, 6.082], [10.939, 0.146, 5.495], [6.406, 9.86, 0.212], [2.889, 10.584, 10.174], [8.528, 6.653, 2.377], [0.173, 7.771, 1.398], [8.282, 3.355, 8.628]], "Zr": [[10.658, 0.336, 9.379], [6.579, 6.93, 8.595], [7.556, 10.403, 6.357], [5.91, 6.407, 0.682], [9.62, 8.283, 8.135], [5.015, 3.858, 9.465], [2.044, 5.286, 5.795], [0.703, 0.098, 1.028], [5.421, 10.448, 3.814], [4.548, 9.858, 7.627], [1.911, 1.926, 7.226], [9.644, 5.866, 10.636]]}}, "structure_relaxed_by_dft": {"cubic_cell_side_angstrom": 11.238, "positions_angstrom": {"O": [[6.953, 6.098, 6.692], [1.376, 3.717, 6.857], [8.48, 6.908, 9.287], [4.21, 7.507, 0.928], [7.016, 4.653, 8.96], [0.223, 5.713, 0.435], [0.709, 9.799, 4.945], [8.634, 1.314, 8.726], [10.057, 0.056, 3.612], [1.04, 8.025, 11.065], [3.155, 2.821, 9.006], [8.001, 5.52, 0.802], [3.08, 9.23, 6.37], [9.543, 3.969, 9.758], [3.59, 2.394, 5.687], [5.054, 8.084, 8.128], [3.16, 0.13, 8.406], [6.462, 2.288, 9.163], [1.385, 1.254, 2.545], [2.271, 5.828, 10.026], [4.151, 8.751, 3.699], [1.472, 1.165, 5.273], [5.531, 10.106, 5.842], [7.472, 1.127, 5.964], [0.896, 10.531, 10.22], [3.658, 2.963, 2.722], [3.916, 4.977, 5.256], [0.445, 8.644, 7.667], [9.577, 9.9, 9.171], [2.444, 1.135, 11.028], [7.673, 8.617, 7.476], [10.52, 3.263, 2.858], [10.916, 6.815, 9.206], [10.071, 4.47, 4.827], [9.576, 7.434, 0.773], [4.803, 4.029, 7.469], [8.697, 3.95, 6.912], [8.129, 2.722, 3.916], [6.583, 8.184, 10.665], [2.743, 8.849, 9.26], [6.063, 1.081, 3.729], [10.904, 9.615, 1.7], [3.607, 0.133, 3.691], [5.252, 5.003, 1.909], [1.359, 3.523, 11.014], [10.196, 1.914, 5.349], [1.361, 4.443, 4.0], [10.506, 0.956, 0.034], [7.999, 5.791, 3.993], [7.136, 0.149, 10.601], [2.687, 5.052, 1.354], [9.641, 6.884, 6.383], [6.415, 11.006, 8.09], [2.13, 6.701, 7.41], [9.397, 8.143, 3.291], [0.243, 0.445, 7.316], [5.287, 5.847, 10.028], [6.066, 3.302, 5.268], [10.633, 6.034, 2.728], [4.328, 3.414, 0.088], [5.251, 9.957, 1.731], [1.24, 6.959, 5.011], [0.854, 1.924, 9.077], [4.757, 10.262, 10.355], [6.912, 7.545, 2.111], [1.766, 7.819, 2.476], [2.586, 10.119, 0.95], [7.556, 9.991, 4.176], [9.581, 10.215, 6.24], [7.972, 10.114, 1.381]], "Si": [[6.901, 2.009, 4.731], [7.097, 0.776, 9.14], [9.676, 2.913, 4.227], [11.115, 4.691, 3.474], [2.026, 2.405, 10.1], [3.994, 4.049, 1.557], [1.673, 5.057, 0.102], [4.635, 3.678, 5.909]], "Ta": [[9.019, 9.919, 2.894], [3.391, 8.706, 2.027], [1.539, 7.345, 9.098], [8.503, 5.589, 5.825], [2.7, 1.687, 3.797], [1.443, 8.473, 6.053], [10.928, 0.135, 5.484], [6.377, 9.847, 0.205], [2.864, 10.573, 10.161], [8.49, 6.632, 2.367], [0.19, 7.721, 1.392], [8.259, 3.341, 8.599]], "Zr": [[10.606, 0.336, 9.349], [6.547, 6.906, 8.526], [7.55, 10.357, 6.333], [5.884, 6.396, 0.669], [9.599, 8.258, 8.094], [4.992, 3.855, 9.433], [2.051, 5.25, 5.773], [0.678, 0.102, 1.043], [5.432, 10.403, 3.815], [4.514, 9.844, 7.619], [1.92, 1.894, 7.229], [9.594, 5.859, 10.589]]}}, "run_times": ["melt and quench on the learned potential PET-MAD-S 1.6 (with VASP's single points, to correct its pressure), 6 runs (98 to 102 atoms): 5,065 to 6,998 s each on 4 vCPUs (AMD EPYC, Intel Xeon).", "r²SCAN+rVV10 relaxation in VASP, 6 runs (98 to 102 atoms): 529 to 1,727 s each on 16 vCPUs (AMD EPYC).", "r²SCAN response to a field in VASP, 4 runs (98 to 102 atoms): 1,824 to 3,160 s each on 16 vCPUs (AMD EPYC).", "r²SCAN response to a field in VASP (again, by damped steps, as the Born charges had missed their sum rule) (102 atoms): 3,031 s on 16 vCPUs (AMD EPYC).", "r²SCAN+rVV10 force constants in VASP, 4 runs (98 to 102 atoms): 533 to 814 s each on 16 vCPUs (AMD EPYC).", "r²SCAN+rVV10 elastic constants in VASP, 5 runs (98 to 102 atoms): 1,191 to 1,843 s each on 16 vCPUs (AMD EPYC).", "HSE06 levels in VASP, 4 runs (98 to 102 atoms): 253 to 538 s each on 16 vCPUs (AMD EPYC).", "r²SCAN optical spectrum in VASP, 4 runs (98 to 102 atoms): 941 to 1,057 s each on 16 vCPUs (AMD EPYC).", "r²SCAN+rVV10 elastic constants in VASP, with no result: 1,078 s on 16 vCPUs (AMD EPYC)."]}